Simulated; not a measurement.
{"series": "Adatoms on Ru(0001) with Pt in a quarter of its top layer", "what_changes": "the adatom", "about": "These values are gathered from the members' own records, and the series may have further members that aren't given here. A pair of members is compared in the methods that have both. The methods disagree on it if two put it in opposite orders, each by more than any stated margin, and it's otherwise too close to tell if one is within that margin. Signs are counted likewise. A percentage is null where the mean size is within the margin. Agreement between methods doesn't show that they're right.", "quantities": [{"quantity": "barrier for hopping, in the easiest direction, in eV", "methods_and_checks": ["Plane-wave PAW in the DFT code. Sites and paths were searched on a learned potential that was corrected to each member's first method, and were converged in every semilocal one, while any hybrid's values are single points. A barrier for hopping is the highest saddle on the lowest route that was found from the adatom's lowest site to a copy of it, less that site's energy. On flat faces, mostly of metals, r²SCAN+rVV10's barriers have a median error of 26% against 87 measurements, which misses our mark of 20%. No strained, capped, alloyed or partly covered metal was among them."], "members": [{"member": "Co", "r²SCAN+rVV10": 0.301, "PBEsol": 0.634, "RPBE": 0.484}, {"member": "Cu", "note": "Its own record lists a doubt.", "r²SCAN+rVV10": 0.19, "PBEsol": 0.207, "RPBE": 0.172}, {"member": "Mo", "note": "Its own record lists a doubt.", "r²SCAN+rVV10": 1.183, "PBEsol": 1.147, "RPBE": 1.09}, {"member": "Ru", "r²SCAN+rVV10": 0.849, "PBEsol": 1.144, "RPBE": 1.003}, {"member": "W", "r²SCAN+rVV10": 1.327, "PBEsol": 1.283, "RPBE": 1.232}], "agreement": {"margin": 0.02, "all methods": {"on_each_member's_sign": {"agree": 5, "disagree": 0}, "on_each_pair's_order": {"agree": 9, "disagree": 0, "too_close_to_tell": 1}}, "PBEsol against r²SCAN+rVV10": {"on_each_member's_sign": {"agree": 5, "disagree": 0}, "on_each_pair's_order": {"agree": 9, "disagree": 0, "too_close_to_tell": 1}, "mean_difference": 0.113, "mean_absolute_difference_as_percent_of_the_mean_size": 18.8, "mean_absolute_difference_in_changes_between_members_as_percent_of_their_mean_size": 34.4}, "RPBE against r²SCAN+rVV10": {"on_each_member's_sign": {"agree": 5, "disagree": 0}, "on_each_pair's_order": {"agree": 10, "disagree": 0}, "mean_difference": 0.0262, "mean_absolute_difference_as_percent_of_the_mean_size": 14.1, "mean_absolute_difference_in_changes_between_members_as_percent_of_their_mean_size": 25.4}}}, {"quantity": "adsorption energy, in eV", "methods_and_checks": ["Plane-wave PAW in the DFT code. Sites and paths were searched on a learned potential that was corrected to each member's first method, and were converged in every semilocal one, while any hybrid's values are single points. An adsorption energy is from the clean slab and the free atom, and is negative where the atom binds. Against 26 measured adsorption energies of metal atoms, nearly all on metals, r²SCAN+rVV10's median error is 26% (0.53 eV; always guessing the measured median gives 15%), and it binds too strongly in 21. That misses our mark of 10%."], "members": [{"member": "Co", "r²SCAN+rVV10": -3.934, "PBEsol": -4.753, "RPBE": -3.462}, {"member": "Cu", "note": "Its own record lists a doubt.", "r²SCAN+rVV10": -3.539, "PBEsol": -3.527, "RPBE": -2.69}, {"member": "Mo", "note": "Its own record lists a doubt.", "r²SCAN+rVV10": -4.927, "PBEsol": -6.006, "RPBE": -4.69}, {"member": "Ru", "r²SCAN+rVV10": -5.215, "PBEsol": -6.233, "RPBE": -4.755}, {"member": "W", "r²SCAN+rVV10": -6.707, "PBEsol": -7.552, "RPBE": -6.204}], "agreement": {"margin": 0.02, "all methods": {"on_each_member's_sign": {"agree": 5, "disagree": 0}, "on_each_pair's_order": {"agree": 10, "disagree": 0}}, "PBEsol against r²SCAN+rVV10": {"on_each_member's_sign": {"agree": 5, "disagree": 0}, "on_each_pair's_order": {"agree": 10, "disagree": 0}, "mean_difference": -0.75, "mean_absolute_difference_as_percent_of_the_mean_size": 15.5, "mean_absolute_difference_in_changes_between_members_as_percent_of_their_mean_size": 31.3}, "RPBE against r²SCAN+rVV10": {"on_each_member's_sign": {"agree": 5, "disagree": 0}, "on_each_pair's_order": {"agree": 10, "disagree": 0}, "mean_difference": 0.504, "mean_absolute_difference_as_percent_of_the_mean_size": 10.4, "mean_absolute_difference_in_changes_between_members_as_percent_of_their_mean_size": 16.6}}}]}